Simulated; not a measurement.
{"formula": "YPt9In2", "space_group": "P4/mmm", "property": "plasma frequency and Fermi velocity", "method": {"name": "r²SCAN", "program": "Our DFT code and BoltzTraP2 26.3.1", "known_error": "In our tests on 28 metals, its plasma frequencies missed the measured ones by 13% in the median and were mostly too high, most of all in the magnets Fe and FeSn, at 1.7 and 2.6 times the measured."}, "notes": ["BoltzTraP2 interpolated the bands from 1683 irreducible k-points. The sums over the Fermi surface are at 300 K, without spin–orbit coupling. The plasma frequency is Drude's, unscreened. All electrons are taken to have one mean free path λ, which isn't calculated. Correlations that make electrons heavier are left out."], "values": {"plasma_frequency_eV": 3.88, "rms_fermi_velocity_1e5_m_per_s": 3.53, "resistivity_times_mean_free_path_1e-16_ohm_m2": 13.0, "lowest_plasma_frequency_eV": 3.36, "highest_plasma_frequency_eV": 4.11, "resistivity_times_mean_free_path_along_best_axis_1e-16_ohm_m2": 11.7, "resistivity_times_mean_free_path_along_worst_axis_1e-16_ohm_m2": 16.4}, "structure": {"cell": {"a": 4.049, "c": 12.085}, "sites": [["Y", "1a", 0, 0, 0], ["Pt", "1c", 0.5, 0.5, 0], ["Pt", "2e", 0, 0.5, 0.5], ["Pt", "2h", 0.5, 0.5, 0.3361], ["Pt", "4i", 0, 0.5, 0.172], ["In", "2g", 0, 0, 0.3369]], "relaxed_in": "r²SCAN", "starting_structure": "a calculated one from the Alexandria database"}, "ground_state": {"method": "r²SCAN", "program": "our DFT code", "energy_above_hull_meV_per_atom": 1, "magnetic_order": "none"}, "repeats": [{"of": "a sum over the Fermi surface", "report": ["Fermi surface at 300 K, on the structure that our DFT code relaxed, by BoltzTraP2 on VASP's bands in r²SCAN without spin–orbit coupling.", "The plasma frequency is 4.09 eV in the ab plane and 3.37 along c, with a root mean square of 3.86. The root-mean-square velocity is 3.51 × 10⁵ m/s. On its own k-mesh and at 300 K, this sum has 0.77 states per eV and atom at the Fermi level.", "With one mean free path for all electrons, the resistivity times that path is 11.7 × 10⁻¹⁶ Ω m² in the ab plane and 16.4 along c, with a harmonic mean of 13.0.", "Each run chooses its own uniform k-mesh, which here has 8,064 points, so part of any difference from another run may be the mesh's."], "run_times": {"this_calculation": ["BoltzTraP2, band interpolation and Boltzmann transport, 4 runs (12 atoms): from 4 s (9 bands, 50 irreducible k-points) to 7 s (11 bands, 676 irreducible k-points) on 4 vCPUs (AMD EPYC), summing to 23 s."]}}], "notes_on_the_results": {"notes": ["The plasma frequency is 4.11 eV in the ab plane and 3.36 along c, with a root mean square of 3.88. On their own k-mesh, these sums have 0.76 states per eV and atom at the Fermi level.", "The resistivity times λ is 11.7 × 10⁻¹⁶ Ω m² in the ab plane and 16.4 along c, with a harmonic mean of 13.0."]}, "run_times": {"this_property": ["Our DFT code, r²SCAN single point with band energies (12 atoms, 256 k-points, bands at 50 k-points): 23 s on 4 vCPUs (AMD EPYC).", "Our DFT code, r²SCAN single point with band energies, 9 runs (12 atoms, 256 k-points): from 12 s (bands at 115 k-points) to 37 s (bands at 320 k-points) on 16 vCPUs (AMD EPYC), summing to 3.8 min.", "BoltzTraP2, band interpolation and Boltzmann transport, 5 runs (12 atoms): from 3 s (9 bands, 50 irreducible k-points) to 32 s (11 bands, 1,683 irreducible k-points) on 4 vCPUs (AMD EPYC), summing to 57 s.", "Together these used 65 vCPU-minutes."]}}